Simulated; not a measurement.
{"formula": "AsP3", "space_group": "Pm", "property": "band gap", "method": {"name": "HSE06, without phonons or spin–orbit coupling", "program": "dft", "known_error": "In our tests HSE06 closed several narrow gaps, of up to 0.3 eV, and an optical one of 0.75 eV. A zero can also be false where the real crystal has a lower symmetry."}, "caution": "The crystal's structure or ground state is in some doubt; see the notes after the results.", "structure": {"cell": {"a": 5.264, "b": 3.523, "c": 3.881, "beta": 96.71}, "sites": [["As", "1a", 0, 0, 0], ["P", "1a", 0.4745, 0, 0.0874], ["P", "1b", 0.5177, 0.5, 0.4726], ["P", "1b", 0.9502, 0.5, 0.5796]], "relaxed_in": "r²SCAN+rVV10", "starting_structure": "a calculated one from the Alexandria database"}, "values": {"band_gap_eV": 0.0}, "ground_state": {"method": "r²SCAN+rVV10", "program": "dft", "energy_above_hull_meV_per_atom": 77, "band_gap_eV": 0.0, "magnetic_order": "none"}, "notes_on_the_results": {"notes": ["The remaining notes are on the crystal's structure and ground state.", "The crystal's relaxation moved far from the starting structure.", "Started from a learned potential's guess instead, DFT relaxes the crystal into another form, with space group Pm and 23.54 Å³ per atom, which is 5 meV per atom lower.", "Another structure of this formula, one from Alexandria in space group Cm, lies 16 meV per atom below the crystal."]}, "run_times": {"this_property": ["HSE06 single point with band energies (4 atoms, 200 k-points, bands at 12 k-points): 70 s on 16 vCPUs (AMD EPYC)."]}}